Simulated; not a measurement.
{"material": "amorphous Ga₀.₅Hf₀.₅O₁.₅N₀.₁₇ on GaN", "family": "amorphous insulators on GaN and silicon carbide", "design": {"channel": "GaN", "host": "Hf", "guest": "Ga", "share": 0.5, "nitrogen": 0.1}, "what": "one periodic stack of amorphous Ga₀.₅Hf₀.₅O₁.₅N₀.₁₇ and GaN(0001), with two interfaces", "formula": "Ga142Hf22H18N128O74", "method": "Quenched from the melt with the learned potential PET-MAD, and partly relaxed in r²SCAN with the channel's inner planes held. The barriers use this stack's line-up, HSE06 edges for the channel, and dielectric-dependent PBE0 edges for the vibrating glass. The channel is two mirrored halves, whose backs are capped with hydrogen and face each other across a gap.", "check_against_measurements": {"summary": "Barriers for holes were compared with 18 photoemission values from three groups, mostly of simple oxides on GaN. A change of insulator within one group's values was 0.63 eV off, against 1.03 eV for predicting no change, but among the metal oxides alone it was hardly better than predicting no change. Barriers for electrons failed the same check (1.6 eV off, no better than no change), and oxynitrides, the interface's own dipole and the other properties are unchecked.", "properties": {"barrier for holes": {"bar": "missed, with an error in a change of 0.63 eV, where 0.5 was allowed and predicting no change gives 1.03", "least_change_taken_as_resolved": "0.65 eV"}}, "failed": {"barrier for electrons": "an error in a change of 1.63 eV, against a bar of 0.50 and 1.60 for predicting no change"}}, "known_limit": "Against 12 measured cases on GaN and SiC, ten of this method's conduction edges were within about 0.8 eV, as often high as low. MgO's was about 3 eV too low, and that of an oxide of Al and Ti 1.5 eV too high. So a change in the barrier for electrons between insulators was no better than predicting none.", "caveats": ["By our own rule, a cell is partly crystallised if its cations' strongest Bragg peak is over half a perfect crystal's. Glassy ones have 0.15 to 0.4 of it, and some lie between.", "The hybrid's gaps of these glasses can miss those of real films by about 2 eV either way. Silica's is 9.9 eV against a measured 8.9 (Afanas'ev and Stesmans, 2000), and MgO's barriers on GaN are 2.3 eV for holes and 0.1 for electrons, against a measured 1.2 and 2.8 (Supardan and colleagues, 2019)."], "against_photoemission": "This very pair wasn't compared. In the check's Ga₂O₃ on GaN, the insulator's conduction edge over the channel's valence edge is 0.38 eV below one group's measured value, and the barrier for holes is within 0.1 eV of one group's measured value. In the check's HfO₂ on GaN, the barrier for holes is 0.31 eV above the median of 2 series of measurements (whose values span 1.3 eV). Nitrogen moves the valence edge, and this design may miss by another amount.", "quench_ps": 13.8, "partly_crystallised": false, "strongest_bragg_peak_of_the_cations": 0.378, "barriers_ev": {"electrons": 1.564, "holes": 0.323}, "r2scan_gap_at_one_k_point_ev": 1.292, "largest_force_left_ev_angstrom": 0.115, "structure_from_learned_potential": {"lattice_angstrom": [[9.567, 5.524, 0.0], [-9.567, 5.524, 0.0], [0.0, 0.0, 46.529]], "sites_fractional": [["Ga", 0.9943, 0.5012, 0.601], ["Ga", 0.1605, 0.8303, 0.6038], ["Ga", 0.9967, 0.997, 0.6021], ["Ga", 0.1635, 0.3372, 0.6034], ["Ga", 0.3326, 0.6688, 0.601], ["Ga", 0.3272, 0.1719, 0.6052], ["Ga", 0.4986, 0.5022, 0.603], ["Ga", 0.6669, 0.8371, 0.602], ["Ga", 0.4963, 0.9988, 0.6026], ["Ga", 0.6592, 0.3327, 0.6018], ["Ga", 0.8288, 0.6676, 0.6026], ["Ga", 0.8274, 0.1671, 0.6036], ["N", 0.1635, 0.6663, 0.5885], ["N", 0.3284, 0.0026, 0.5913], ["N", 0.1613, 0.1685, 0.59], ["N", 0.3314, 0.5, 0.5892], ["N", 0.4995, 0.8351, 0.5886], ["N", 0.4938, 0.3333, 0.5892], ["N", 0.6639, 0.6686, 0.5888], ["N", 0.8328, 0.0039, 0.5889], ["N", 0.662, 0.167, 0.5892], ["N", 0.8272, 0.4998, 0.5889], ["N", 0.9958, 0.8314, 0.5885], ["N", 0.9952, 0.3332, 0.5896], ["Ga", 0.1662, 0.667, 0.5468], ["Ga", 0.3324, 0.0007, 0.5482], ["Ga", 0.1664, 0.167, 0.5477], ["Ga", 0.3333, 0.4996, 0.5471], ["Ga", 0.5004, 0.8338, 0.5468], ["Ga", 0.4987, 0.333, 0.5473], ["Ga", 0.6664, 0.6668, 0.5471], ["Ga", 0.8335, 0.0007, 0.5471], ["Ga", 0.6664, 0.1666, 0.5472], ["Ga", 0.8324, 0.5002, 0.5469], ["Ga", 0.9995, 0.8329, 0.547], ["Ga", 0.9994, 0.3327, 0.5473], ["N", 0.0, 0.5, 0.5334], ["N", 0.1667, 0.8333, 0.5334], ["N", 0.0, 0.0, 0.5334], ["N", 0.1667, 0.3333, 0.5334], ["N", 0.3333, 0.6667, 0.5334], ["N", 0.3333, 0.1667, 0.5334], ["N", 0.5, 0.5, 0.5334], ["N", 0.6667, 0.8333, 0.5334], ["N", 0.5, 0.0, 0.5334], ["N", 0.6667, 0.3333, 0.5334], ["N", 0.8333, 0.6667, 0.5334], ["N", 0.8333, 0.1667, 0.5334], ["Ga", 0.0, 0.5, 0.4914], ["Ga", 0.1667, 0.8333, 0.4914], ["Ga", 0.0, 0.0, 0.4914], ["Ga", 0.1667, 0.3333, 0.4914], ["Ga", 0.3333, 0.6667, 0.4914], ["Ga", 0.3333, 0.1667, 0.4914], ["Ga", 0.5, 0.5, 0.4914], ["Ga", 0.6667, 0.8333, 0.4914], ["Ga", 0.5, 0.0, 0.4914], ["Ga", 0.6667, 0.3333, 0.4914], ["Ga", 0.8333, 0.6667, 0.4914], ["Ga", 0.8333, 0.1667, 0.4914], ["N", 0.1667, 0.6667, 0.4776], ["N", 0.3333, 1.0, 0.4776], ["N", 0.1667, 0.1667, 0.4776], ["N", 0.3333, 0.5, 0.4776], ["N", 0.5, 0.8333, 0.4776], ["N", 0.5, 0.3333, 0.4776], ["N", 0.6667, 0.6667, 0.4776], ["N", 0.8333, 1.0, 0.4776], ["N", 0.6667, 0.1667, 0.4776], ["N", 0.8333, 0.5, 0.4776], ["N", 0.0, 0.8333, 0.4776], ["N", 1.0, 0.3333, 0.4776], ["Ga", 0.1667, 0.6667, 0.4356], ["Ga", 0.3333, 1.0, 0.4356], ["Ga", 0.1667, 0.1667, 0.4356], ["Ga", 0.3333, 0.5, 0.4356], ["Ga", 0.5, 0.8333, 0.4356], ["Ga", 0.5, 0.3333, 0.4356], ["Ga", 0.6667, 0.6667, 0.4356], ["Ga", 0.8333, 1.0, 0.4356], ["Ga", 0.6667, 0.1667, 0.4356], ["Ga", 0.8333, 0.5, 0.4356], ["Ga", 0.0, 0.8333, 0.4356], ["Ga", 1.0, 0.3333, 0.4356], ["N", 0.0, 0.5, 0.4218], ["N", 0.1667, 0.8333, 0.4218], ["N", 0.0, 0.0, 0.4218], ["N", 0.1667, 0.3333, 0.4218], ["N", 0.3333, 0.6667, 0.4218], ["N", 0.3333, 0.1667, 0.4218], ["N", 0.5, 0.5, 0.4218], ["N", 0.6667, 0.8333, 0.4218], ["N", 0.5, 0.0, 0.4218], ["N", 0.6667, 0.3333, 0.4218], ["N", 0.8333, 0.6667, 0.4218], ["N", 0.8333, 0.1667, 0.4218], ["Ga", 0.0, 0.5, 0.3797], ["Ga", 0.1667, 0.8333, 0.3797], ["Ga", 0.0, 0.0, 0.3797], ["Ga", 0.1667, 0.3333, 0.3797], ["Ga", 0.3333, 0.6667, 0.3797], ["Ga", 0.3333, 0.1667, 0.3797], ["Ga", 0.5, 0.5, 0.3797], ["Ga", 0.6667, 0.8333, 0.3797], ["Ga", 0.5, 0.0, 0.3797], ["Ga", 0.6667, 0.3333, 0.3797], ["Ga", 0.8333, 0.6667, 0.3797], ["Ga", 0.8333, 0.1667, 0.3797], ["N", 0.1667, 0.6667, 0.366], ["N", 0.3333, 1.0, 0.366], ["N", 0.1667, 0.1667, 0.366], ["N", 0.3333, 0.5, 0.366], ["N", 0.5, 0.8333, 0.366], ["N", 0.5, 0.3333, 0.366], ["N", 0.6667, 0.6667, 0.366], ["N", 0.8333, 1.0, 0.366], ["N", 0.6667, 0.1667, 0.366], ["N", 0.8333, 0.5, 0.366], ["N", 0.0, 0.8333, 0.366], ["N", 1.0, 0.3333, 0.366], ["H", 0.3333, 1.0, 0.3441], ["H", 0.1667, 0.1667, 0.3441], ["H", 0.3333, 0.5, 0.3441], ["H", 0.5, 0.8333, 0.3441], ["H", 0.6667, 0.6667, 0.3441], ["H", 0.6667, 0.1667, 0.3441], ["H", 0.8333, 0.5, 0.3441], ["H", 0.0, 0.8333, 0.3441], ["H", 1.0, 0.3333, 0.3441], ["Ga", 0.9977, 0.4967, 0.0023], ["Ga", 0.1709, 0.8368, 0.0007], ["Ga", 0.0043, 0.0033, 0.9999], ["Ga", 0.17, 0.337, 0.9968], ["Ga", 0.3367, 0.6679, 0.0065], ["Ga", 0.3346, 0.1679, 0.9993], ["Ga", 0.5046, 0.5081, 0.9962], ["Ga", 0.6741, 0.8337, 0.0009], ["Ga", 0.505, 0.0068, 0.0028], ["Ga", 0.6663, 0.3344, 0.9994], ["Ga", 0.8403, 0.6686, 0.0016], ["Ga", 0.8288, 0.1626, 0.9998], ["N", 0.1677, 0.6663, 0.014], ["N", 0.335, 0.002, 0.0146], ["N", 0.1694, 0.1717, 0.0127], ["N", 0.3351, 0.5003, 0.0133], ["N", 0.505, 0.835, 0.0136], ["N", 0.5002, 0.3384, 0.0118], ["N", 0.6714, 0.6674, 0.0138], ["N", 0.8377, 0.0023, 0.0142], ["N", 0.6698, 0.1723, 0.0154], ["N", 0.8331, 0.4994, 0.0148], ["N", 0.0067, 0.8385, 0.0145], ["N", 0.0011, 0.3302, 0.0126], ["Ga", 0.1656, 0.6668, 0.0568], ["Ga", 0.3331, 0.0008, 0.0562], ["Ga", 0.1671, 0.1675, 0.0551], ["Ga", 0.3336, 0.4976, 0.0559], ["Ga", 0.5022, 0.8347, 0.0567], ["Ga", 0.5003, 0.3344, 0.0547], ["Ga", 0.6668, 0.666, 0.0556], ["Ga", 0.8346, 0.0009, 0.056], ["Ga", 0.6682, 0.1686, 0.0565], ["Ga", 0.8324, 0.4995, 0.0563], ["Ga", 0.0008, 0.8345, 0.0561], ["Ga", 0.0005, 0.3319, 0.0552], ["N", 0.0, 0.5, 0.0696], ["N", 0.1667, 0.8333, 0.0696], ["N", 0.0, 0.0, 0.0696], ["N", 0.1667, 0.3333, 0.0696], ["N", 0.3333, 0.6667, 0.0696], ["N", 0.3333, 0.1667, 0.0696], ["N", 0.5, 0.5, 0.0696], ["N", 0.6667, 0.8333, 0.0696], ["N", 0.5, 0.0, 0.0696], ["N", 0.6667, 0.3333, 0.0696], ["N", 0.8333, 0.6667, 0.0696], ["N", 0.8333, 0.1667, 0.0696], ["Ga", 0.0, 0.5, 0.1116], ["Ga", 0.1667, 0.8333, 0.1116], ["Ga", 0.0, 0.0, 0.1116], ["Ga", 0.1667, 0.3333, 0.1116], ["Ga", 0.3333, 0.6667, 0.1116], ["Ga", 0.3333, 0.1667, 0.1116], ["Ga", 0.5, 0.5, 0.1116], ["Ga", 0.6667, 0.8333, 0.1116], ["Ga", 0.5, 0.0, 0.1116], ["Ga", 0.6667, 0.3333, 0.1116], ["Ga", 0.8333, 0.6667, 0.1116], ["Ga", 0.8333, 0.1667, 0.1116], ["N", 0.1667, 0.6667, 0.1254], ["N", 0.3333, 1.0, 0.1254], ["N", 0.1667, 0.1667, 0.1254], ["N", 0.3333, 0.5, 0.1254], ["N", 0.5, 0.8333, 0.1254], ["N", 0.5, 0.3333, 0.1254], ["N", 0.6667, 0.6667, 0.1254], ["N", 0.8333, 1.0, 0.1254], ["N", 0.6667, 0.1667, 0.1254], ["N", 0.8333, 0.5, 0.1254], ["N", 0.0, 0.8333, 0.1254], ["N", 1.0, 0.3333, 0.1254], ["Ga", 0.1667, 0.6667, 0.1675], ["Ga", 0.3333, 1.0, 0.1675], ["Ga", 0.1667, 0.1667, 0.1675], ["Ga", 0.3333, 0.5, 0.1675], ["Ga", 0.5, 0.8333, 0.1675], ["Ga", 0.5, 0.3333, 0.1675], ["Ga", 0.6667, 0.6667, 0.1675], ["Ga", 0.8333, 1.0, 0.1675], ["Ga", 0.6667, 0.1667, 0.1675], ["Ga", 0.8333, 0.5, 0.1675], ["Ga", 0.0, 0.8333, 0.1675], ["Ga", 1.0, 0.3333, 0.1675], ["N", 0.0, 0.5, 0.1812], ["N", 0.1667, 0.8333, 0.1812], ["N", 0.0, 0.0, 0.1812], ["N", 0.1667, 0.3333, 0.1812], ["N", 0.3333, 0.6667, 0.1812], ["N", 0.3333, 0.1667, 0.1812], ["N", 0.5, 0.5, 0.1812], ["N", 0.6667, 0.8333, 0.1812], ["N", 0.5, 0.0, 0.1812], ["N", 0.6667, 0.3333, 0.1812], ["N", 0.8333, 0.6667, 0.1812], ["N", 0.8333, 0.1667, 0.1812], ["Ga", 0.0, 0.5, 0.2233], ["Ga", 0.1667, 0.8333, 0.2233], ["Ga", 0.0, 0.0, 0.2233], ["Ga", 0.1667, 0.3333, 0.2233], ["Ga", 0.3333, 0.6667, 0.2233], ["Ga", 0.3333, 0.1667, 0.2233], ["Ga", 0.5, 0.5, 0.2233], ["Ga", 0.6667, 0.8333, 0.2233], ["Ga", 0.5, 0.0, 0.2233], ["Ga", 0.6667, 0.3333, 0.2233], ["Ga", 0.8333, 0.6667, 0.2233], ["Ga", 0.8333, 0.1667, 0.2233], ["N", 0.1667, 0.6667, 0.237], ["N", 0.3333, 1.0, 0.237], ["N", 0.1667, 0.1667, 0.237], ["N", 0.3333, 0.5, 0.237], ["N", 0.5, 0.8333, 0.237], ["N", 0.5, 0.3333, 0.237], ["N", 0.6667, 0.6667, 0.237], ["N", 0.8333, 1.0, 0.237], ["N", 0.6667, 0.1667, 0.237], ["N", 0.8333, 0.5, 0.237], ["N", 0.0, 0.8333, 0.237], ["N", 1.0, 0.3333, 0.237], ["H", 0.3333, 1.0, 0.259], ["H", 0.1667, 0.1667, 0.259], ["H", 0.3333, 0.5, 0.259], ["H", 0.5, 0.8333, 0.259], ["H", 0.6667, 0.6667, 0.259], ["H", 0.6667, 0.1667, 0.259], ["H", 0.8333, 0.5, 0.259], ["H", 0.0, 0.8333, 0.259], ["H", 1.0, 0.3333, 0.259], ["Ga", 0.3389, 0.7177, 0.8943], ["Ga", 0.854, 0.9158, 0.8197], ["O", 0.8604, 0.5685, 0.7568], ["O", 0.2653, 0.1775, 0.7329], ["O", 0.4233, 0.7247, 0.7984], ["O", 0.808, 0.0315, 0.7984], ["N", 0.1185, 0.85, 0.8576], ["O", 0.6706, 0.7678, 0.9109], ["O", 0.5128, 0.5673, 0.96], ["O", 0.3827, 0.1777, 0.792], ["Ga", 0.3934, 0.3734, 0.7338], ["Hf", 0.7846, 0.5369, 0.8883], ["O", 0.0441, 0.3718, 0.8685], ["Hf", 0.8487, 0.2446, 0.8842], ["O", 0.8291, 0.3251, 0.7418], ["O", 0.0292, 0.9449, 0.749], ["Hf", 0.3635, 0.9859, 0.9343], ["O", 0.9829, 0.4906, 0.9623], ["O", 0.6527, 0.3335, 0.6422], ["O", 0.7101, 0.8635, 0.9616], ["O", 0.3251, 0.221, 0.6438], ["Ga", 0.6435, 0.6152, 0.8392], ["O", 0.1879, 0.8197, 0.9609], ["N", 0.9574, 0.1675, 0.7448], ["O", 0.5397, 0.9914, 0.8118], ["O", 0.3142, 0.7174, 0.7504], ["O", 0.7418, 0.0739, 0.6961], ["Hf", 0.3386, 0.045, 0.7119], ["O", 0.9221, 0.6969, 0.9114], ["O", 0.5151, 0.0186, 0.9642], ["O", 0.8815, 0.6913, 0.963], ["Ga", 0.0092, 0.351, 0.7319], ["O", 0.9225, 0.6227, 0.6916], ["O", 0.3841, 0.54, 0.7356], ["O", 0.9727, 0.8502, 0.806], ["O", 0.091, 0.416, 0.6984], ["O", 0.6451, 0.5153, 0.6912], ["Ga", 0.5987, 0.3219, 0.9233], ["O", 0.9888, 0.9784, 0.6419], ["N", 0.8008, 0.6058, 0.8472], ["Hf", 0.9053, 0.454, 0.7813], ["Hf", 0.7648, 0.4718, 0.7204], ["O", 0.6837, 0.3408, 0.9599], ["O", 0.1543, 0.6051, 0.9123], ["O", 0.252, 0.8819, 0.802], ["O", 0.8045, 0.1469, 0.6434], ["Hf", 0.8479, 0.8207, 0.9374], ["O", 0.566, 0.3712, 0.7423], ["O", 0.7886, 0.1492, 0.9608], ["Ga", 0.5082, 0.8177, 0.8326], ["O", 0.4926, 0.2092, 0.6878], ["O", 0.5197, 0.7457, 0.6879], ["O", 0.9421, 0.0138, 0.8533], ["Hf", 0.1489, 0.5291, 0.6643], ["O", 0.4655, 0.9742, 0.6954], ["O", 0.743, 0.037, 0.8986], ["Hf", 0.0464, 0.6606, 0.9374], ["O", 0.4879, 0.4592, 0.8309], ["Hf", 0.7264, 0.0825, 0.7384], ["Ga", 0.9833, 0.1744, 0.7853], ["Ga", 0.9822, 0.7195, 0.8325], ["O", 0.008, 0.9983, 0.9593], ["O", 0.2213, 0.4344, 0.8154], ["Ga", 0.4932, 0.3571, 0.6668], ["O", 0.8182, 0.6525, 0.643], ["O", 0.5938, 0.8963, 0.7502], ["N", 0.7915, 0.3706, 0.9064], ["Ga", 0.0693, 0.4325, 0.8317], ["O", 0.2967, 0.9577, 0.7509], ["O", 0.7072, 0.3032, 0.7951], ["Hf", 0.1642, 0.9897, 0.7794], ["Hf", 0.0024, 0.8135, 0.6701], ["O", 0.1943, 0.3542, 0.9576], ["O", 0.2632, 0.6973, 0.6904], ["O", 0.321, 0.139, 0.96], ["N", 0.4341, 0.8532, 0.9221], ["O", 0.3271, 0.6738, 0.6404], ["Hf", 0.6321, 0.9602, 0.9363], ["Ga", 0.2069, 0.2566, 0.6681], ["O", 0.9785, 0.4954, 0.6416], ["Hf", 0.2997, 0.5487, 0.7762], ["Ga", 0.777, 0.9041, 0.8791], ["Ga", 0.0672, 0.0946, 0.7269], ["O", 0.2806, 0.1296, 0.8476], ["O", 0.1226, 0.1424, 0.7976], ["Ga", 0.5239, 0.58, 0.9209], ["O", 0.1273, 0.8013, 0.642], ["N", 0.6738, 0.8021, 0.8423], ["Ga", 0.1703, 0.112, 0.9375], ["O", 0.0137, 0.5646, 0.8179], ["O", 0.5015, 0.1437, 0.9121], ["Hf", 0.6318, 0.1513, 0.6717], ["O", 0.3629, 0.559, 0.9034], ["O", 0.5052, 0.9896, 0.6423], ["N", 0.3723, 0.8059, 0.8582], ["O", 0.1605, 0.9515, 0.6932], ["Hf", 0.4292, 0.8971, 0.772], ["O", 0.5649, 0.1072, 0.7541], ["O", 0.7358, 0.1975, 0.8504], ["O", 0.1775, 0.2169, 0.9057], ["Hf", 0.854, 0.0146, 0.6656], ["Ga", 0.4191, 0.8278, 0.6669], ["Hf", 0.1134, 0.0184, 0.8748], ["Ga", 0.8411, 0.3238, 0.9443], ["Hf", 0.312, 0.9431, 0.8414], ["O", 0.8287, 0.8375, 0.6868], ["Ga", 0.3853, 0.6869, 0.7173], ["O", 0.1951, 0.9846, 0.913], ["O", 0.9344, 0.2933, 0.8056], ["O", 0.6901, 0.8446, 0.6417], ["Hf", 0.1698, 0.3902, 0.917], ["Hf", 0.6443, 0.6801, 0.6699], ["O", 0.0906, 0.4687, 0.7641], ["Ga", 0.5492, 0.2499, 0.7722], ["O", 0.7752, 0.3477, 0.6885], ["O", 0.3533, 0.3941, 0.7753], ["N", 0.5986, 0.4749, 0.906], ["O", 0.9682, 0.2911, 0.9221], ["Ga", 0.7234, 0.1505, 0.8136], ["O", 0.1624, 0.3646, 0.6437], ["O", 0.045, 0.1347, 0.6882], ["O", 0.9339, 0.939, 0.9032], ["Ga", 0.8221, 0.491, 0.6597], ["O", 0.5208, 0.5156, 0.6426], ["O", 0.3579, 0.3682, 0.6914], ["Hf", 0.321, 0.3002, 0.8144]]}, "structure_after_r2scan": {"lattice_angstrom": [[9.567, 5.524, 0.0], [-9.567, 5.524, 0.0], [0.0, 0.0, 46.529]], "sites_fractional": [["Ga", 0.9955, 0.4993, 0.6013], ["Ga", 0.1615, 0.8284, 0.6038], ["Ga", 0.9978, 0.9951, 0.6023], ["Ga", 0.1651, 0.3351, 0.6035], ["Ga", 0.3334, 0.6666, 0.6012], ["Ga", 0.3286, 0.1699, 0.6051], ["Ga", 0.4999, 0.5002, 0.6031], ["Ga", 0.6679, 0.8345, 0.6024], ["Ga", 0.4975, 0.9966, 0.6029], ["Ga", 0.6604, 0.3307, 0.6019], ["Ga", 0.8301, 0.6657, 0.6028], ["Ga", 0.8286, 0.1645, 0.6038], ["N", 0.1644, 0.6644, 0.5885], ["N", 0.3298, 0.0008, 0.5912], ["N", 0.1625, 0.1668, 0.5899], ["N", 0.3327, 0.4983, 0.5892], ["N", 0.5007, 0.833, 0.5887], ["N", 0.4954, 0.3318, 0.5891], ["N", 0.6653, 0.6668, 0.5889], ["N", 0.8334, 0.0014, 0.589], ["N", 0.6633, 0.1651, 0.5893], ["N", 0.8285, 0.4981, 0.5889], ["N", 0.9968, 0.8296, 0.5885], ["N", 0.9964, 0.3313, 0.5897], ["Ga", 0.1663, 0.6669, 0.547], ["Ga", 0.3326, 0.0005, 0.5483], ["Ga", 0.1664, 0.1669, 0.5477], ["Ga", 0.3335, 0.4995, 0.5473], ["Ga", 0.5006, 0.8336, 0.547], ["Ga", 0.4989, 0.333, 0.5474], ["Ga", 0.6666, 0.6668, 0.5472], ["Ga", 0.8336, 0.0004, 0.5473], ["Ga", 0.6665, 0.1664, 0.5474], ["Ga", 0.8326, 0.5001, 0.5471], ["Ga", 0.9995, 0.8327, 0.5471], ["Ga", 0.9995, 0.3326, 0.5475], ["N", 0.0, 0.5, 0.5334], ["N", 0.1667, 0.8333, 0.5334], ["N", 0.0, 0.0, 0.5334], ["N", 0.1667, 0.3333, 0.5334], ["N", 0.3333, 0.6667, 0.5334], ["N", 0.3333, 0.1667, 0.5334], ["N", 0.5, 0.5, 0.5334], ["N", 0.6667, 0.8333, 0.5334], ["N", 0.5, 0.0, 0.5334], ["N", 0.6667, 0.3333, 0.5334], ["N", 0.8333, 0.6667, 0.5334], ["N", 0.8333, 0.1667, 0.5334], ["Ga", 0.0, 0.5, 0.4914], ["Ga", 0.1667, 0.8333, 0.4914], ["Ga", 0.0, 0.0, 0.4914], ["Ga", 0.1667, 0.3333, 0.4914], ["Ga", 0.3333, 0.6667, 0.4914], ["Ga", 0.3333, 0.1667, 0.4914], ["Ga", 0.5, 0.5, 0.4914], ["Ga", 0.6667, 0.8333, 0.4914], ["Ga", 0.5, 0.0, 0.4914], ["Ga", 0.6667, 0.3333, 0.4914], ["Ga", 0.8333, 0.6667, 0.4914], ["Ga", 0.8333, 0.1667, 0.4914], ["N", 0.1667, 0.6667, 0.4776], ["N", 0.3333, 1.0, 0.4776], ["N", 0.1667, 0.1667, 0.4776], ["N", 0.3333, 0.5, 0.4776], ["N", 0.5, 0.8333, 0.4776], ["N", 0.5, 0.3333, 0.4776], ["N", 0.6667, 0.6667, 0.4776], ["N", 0.8333, 1.0, 0.4776], ["N", 0.6667, 0.1667, 0.4776], ["N", 0.8333, 0.5, 0.4776], ["N", 0.0, 0.8333, 0.4776], ["N", 1.0, 0.3333, 0.4776], ["Ga", 0.1667, 0.6667, 0.4356], ["Ga", 0.3333, 1.0, 0.4356], ["Ga", 0.1667, 0.1667, 0.4356], ["Ga", 0.3333, 0.5, 0.4356], ["Ga", 0.5, 0.8333, 0.4356], ["Ga", 0.5, 0.3333, 0.4356], ["Ga", 0.6667, 0.6667, 0.4356], ["Ga", 0.8333, 1.0, 0.4356], ["Ga", 0.6667, 0.1667, 0.4356], ["Ga", 0.8333, 0.5, 0.4356], ["Ga", 0.0, 0.8333, 0.4356], ["Ga", 1.0, 0.3333, 0.4356], ["N", 0.0, 0.5, 0.4218], ["N", 0.1667, 0.8333, 0.4218], ["N", 0.0, 0.0, 0.4218], ["N", 0.1667, 0.3333, 0.4218], ["N", 0.3333, 0.6667, 0.4218], ["N", 0.3333, 0.1667, 0.4218], ["N", 0.5, 0.5, 0.4218], ["N", 0.6667, 0.8333, 0.4218], ["N", 0.5, 0.0, 0.4218], ["N", 0.6667, 0.3333, 0.4218], ["N", 0.8333, 0.6667, 0.4218], ["N", 0.8333, 0.1667, 0.4218], ["Ga", 0.0, 0.5, 0.3797], ["Ga", 0.1667, 0.8333, 0.3797], ["Ga", 0.0, 0.0, 0.3797], ["Ga", 0.1667, 0.3333, 0.3797], ["Ga", 0.3333, 0.6667, 0.3797], ["Ga", 0.3333, 0.1667, 0.3797], ["Ga", 0.5, 0.5, 0.3797], ["Ga", 0.6667, 0.8333, 0.3797], ["Ga", 0.5, 0.0, 0.3797], ["Ga", 0.6667, 0.3333, 0.3797], ["Ga", 0.8333, 0.6667, 0.3797], ["Ga", 0.8333, 0.1667, 0.3797], ["N", 0.1667, 0.6667, 0.366], ["N", 0.3333, 1.0, 0.366], ["N", 0.1667, 0.1667, 0.366], ["N", 0.3333, 0.5, 0.366], ["N", 0.5, 0.8333, 0.366], ["N", 0.5, 0.3333, 0.366], ["N", 0.6667, 0.6667, 0.366], ["N", 0.8333, 1.0, 0.366], ["N", 0.6667, 0.1667, 0.366], ["N", 0.8333, 0.5, 0.366], ["N", 0.0, 0.8333, 0.366], ["N", 1.0, 0.3333, 0.366], ["H", 0.3333, 1.0, 0.3441], ["H", 0.1667, 0.1667, 0.3441], ["H", 0.3333, 0.5, 0.3441], ["H", 0.5, 0.8333, 0.3441], ["H", 0.6667, 0.6667, 0.3441], ["H", 0.6667, 0.1667, 0.3441], ["H", 0.8333, 0.5, 0.3441], ["H", 0.0, 0.8333, 0.3441], ["H", 1.0, 0.3333, 0.3441], ["Ga", 0.9974, 0.4952, 0.0018], ["Ga", 0.1715, 0.8354, 0.0004], ["Ga", 0.0041, 0.0016, 0.9996], ["Ga", 0.1705, 0.3359, 0.9968], ["Ga", 0.3369, 0.6665, 0.0059], ["Ga", 0.3343, 0.1662, 0.999], ["Ga", 0.5044, 0.5068, 0.9962], ["Ga", 0.6741, 0.8325, 0.0009], ["Ga", 0.5055, 0.0058, 0.0022], ["Ga", 0.6666, 0.3334, 0.9988], ["Ga", 0.8403, 0.6674, 0.0014], ["Ga", 0.8288, 0.1612, 0.9992], ["N", 0.1675, 0.6646, 0.0139], ["N", 0.3357, 0.0008, 0.0144], ["N", 0.1693, 0.17, 0.0126], ["N", 0.3357, 0.4994, 0.0135], ["N", 0.5052, 0.834, 0.0137], ["N", 0.5003, 0.3367, 0.0116], ["N", 0.6716, 0.6663, 0.0139], ["N", 0.8382, 0.0017, 0.0141], ["N", 0.6701, 0.1713, 0.0151], ["N", 0.8332, 0.4981, 0.0146], ["N", 0.0074, 0.8375, 0.0145], ["N", 0.001, 0.3291, 0.0125], ["Ga", 0.1655, 0.6666, 0.0565], ["Ga", 0.3333, 0.0007, 0.0559], ["Ga", 0.167, 0.1673, 0.0548], ["Ga", 0.3336, 0.4976, 0.0557], ["Ga", 0.5021, 0.8347, 0.0564], ["Ga", 0.5003, 0.3342, 0.0544], ["Ga", 0.6669, 0.6658, 0.0555], ["Ga", 0.8348, 0.0011, 0.0557], ["Ga", 0.6681, 0.1686, 0.0561], ["Ga", 0.8323, 0.4993, 0.056], ["Ga", 0.0008, 0.8345, 0.0559], ["Ga", 0.0002, 0.3316, 0.055], ["N", 0.0, 0.5, 0.0696], ["N", 0.1667, 0.8333, 0.0696], ["N", 0.0, 0.0, 0.0696], ["N", 0.1667, 0.3333, 0.0696], ["N", 0.3333, 0.6667, 0.0696], ["N", 0.3333, 0.1667, 0.0696], ["N", 0.5, 0.5, 0.0696], ["N", 0.6667, 0.8333, 0.0696], ["N", 0.5, 0.0, 0.0696], ["N", 0.6667, 0.3333, 0.0696], ["N", 0.8333, 0.6667, 0.0696], ["N", 0.8333, 0.1667, 0.0696], ["Ga", 0.0, 0.5, 0.1116], ["Ga", 0.1667, 0.8333, 0.1116], ["Ga", 0.0, 0.0, 0.1116], ["Ga", 0.1667, 0.3333, 0.1116], ["Ga", 0.3333, 0.6667, 0.1116], ["Ga", 0.3333, 0.1667, 0.1116], ["Ga", 0.5, 0.5, 0.1116], ["Ga", 0.6667, 0.8333, 0.1116], ["Ga", 0.5, 0.0, 0.1116], ["Ga", 0.6667, 0.3333, 0.1116], ["Ga", 0.8333, 0.6667, 0.1116], ["Ga", 0.8333, 0.1667, 0.1116], ["N", 0.1667, 0.6667, 0.1254], ["N", 0.3333, 1.0, 0.1254], ["N", 0.1667, 0.1667, 0.1254], ["N", 0.3333, 0.5, 0.1254], ["N", 0.5, 0.8333, 0.1254], ["N", 0.5, 0.3333, 0.1254], ["N", 0.6667, 0.6667, 0.1254], ["N", 0.8333, 1.0, 0.1254], ["N", 0.6667, 0.1667, 0.1254], ["N", 0.8333, 0.5, 0.1254], ["N", 0.0, 0.8333, 0.1254], ["N", 1.0, 0.3333, 0.1254], ["Ga", 0.1667, 0.6667, 0.1675], ["Ga", 0.3333, 1.0, 0.1675], ["Ga", 0.1667, 0.1667, 0.1675], ["Ga", 0.3333, 0.5, 0.1675], ["Ga", 0.5, 0.8333, 0.1675], ["Ga", 0.5, 0.3333, 0.1675], ["Ga", 0.6667, 0.6667, 0.1675], ["Ga", 0.8333, 1.0, 0.1675], ["Ga", 0.6667, 0.1667, 0.1675], ["Ga", 0.8333, 0.5, 0.1675], ["Ga", 0.0, 0.8333, 0.1675], ["Ga", 1.0, 0.3333, 0.1675], ["N", 0.0, 0.5, 0.1812], ["N", 0.1667, 0.8333, 0.1812], ["N", 0.0, 0.0, 0.1812], ["N", 0.1667, 0.3333, 0.1812], ["N", 0.3333, 0.6667, 0.1812], ["N", 0.3333, 0.1667, 0.1812], ["N", 0.5, 0.5, 0.1812], ["N", 0.6667, 0.8333, 0.1812], ["N", 0.5, 0.0, 0.1812], ["N", 0.6667, 0.3333, 0.1812], ["N", 0.8333, 0.6667, 0.1812], ["N", 0.8333, 0.1667, 0.1812], ["Ga", 0.0, 0.5, 0.2233], ["Ga", 0.1667, 0.8333, 0.2233], ["Ga", 0.0, 0.0, 0.2233], ["Ga", 0.1667, 0.3333, 0.2233], ["Ga", 0.3333, 0.6667, 0.2233], ["Ga", 0.3333, 0.1667, 0.2233], ["Ga", 0.5, 0.5, 0.2233], ["Ga", 0.6667, 0.8333, 0.2233], ["Ga", 0.5, 0.0, 0.2233], ["Ga", 0.6667, 0.3333, 0.2233], ["Ga", 0.8333, 0.6667, 0.2233], ["Ga", 0.8333, 0.1667, 0.2233], ["N", 0.1667, 0.6667, 0.237], ["N", 0.3333, 1.0, 0.237], ["N", 0.1667, 0.1667, 0.237], ["N", 0.3333, 0.5, 0.237], ["N", 0.5, 0.8333, 0.237], ["N", 0.5, 0.3333, 0.237], ["N", 0.6667, 0.6667, 0.237], ["N", 0.8333, 1.0, 0.237], ["N", 0.6667, 0.1667, 0.237], ["N", 0.8333, 0.5, 0.237], ["N", 0.0, 0.8333, 0.237], ["N", 1.0, 0.3333, 0.237], ["H", 0.3333, 1.0, 0.259], ["H", 0.1667, 0.1667, 0.259], ["H", 0.3333, 0.5, 0.259], ["H", 0.5, 0.8333, 0.259], ["H", 0.6667, 0.6667, 0.259], ["H", 0.6667, 0.1667, 0.259], ["H", 0.8333, 0.5, 0.259], ["H", 0.0, 0.8333, 0.259], ["H", 1.0, 0.3333, 0.259], ["Ga", 0.3383, 0.7115, 0.8939], ["Ga", 0.856, 0.9057, 0.8194], ["O", 0.8671, 0.5616, 0.7567], ["O", 0.2714, 0.1715, 0.7328], ["O", 0.4298, 0.7162, 0.7984], ["O", 0.8126, 0.0231, 0.7978], ["N", 0.122, 0.8427, 0.8572], ["O", 0.668, 0.7693, 0.9115], ["O", 0.5132, 0.5632, 0.9598], ["O", 0.3889, 0.168, 0.7924], ["Ga", 0.3999, 0.3668, 0.734], ["Hf", 0.7869, 0.5307, 0.8877], ["O", 0.0492, 0.3649, 0.8681], ["Hf", 0.8543, 0.2403, 0.8838], ["O", 0.8352, 0.3186, 0.7415], ["O", 0.0351, 0.9368, 0.7484], ["Hf", 0.3647, 0.9809, 0.9339], ["O", 0.9823, 0.4887, 0.9619], ["O", 0.6537, 0.3296, 0.6422], ["O", 0.7103, 0.8583, 0.9619], ["O", 0.3283, 0.2173, 0.6436], ["Ga", 0.6447, 0.6074, 0.8396], ["O", 0.1902, 0.8155, 0.961], ["N", 0.9639, 0.1604, 0.7448], ["O", 0.5445, 0.9838, 0.8118], ["O", 0.3186, 0.7089, 0.7506], ["O", 0.7454, 0.0662, 0.6967], ["Hf", 0.343, 0.0401, 0.7121], ["O", 0.9204, 0.6903, 0.9113], ["O", 0.5147, 0.0108, 0.9636], ["O", 0.882, 0.6889, 0.9631], ["Ga", 0.0153, 0.3436, 0.732], ["O", 0.9282, 0.6177, 0.6916], ["O", 0.3852, 0.5298, 0.7354], ["O", 0.9752, 0.8409, 0.8054], ["O", 0.0985, 0.4108, 0.6985], ["O", 0.6523, 0.5087, 0.6906], ["Ga", 0.5998, 0.32, 0.9227], ["O", 0.991, 0.9752, 0.6418], ["N", 0.8033, 0.5987, 0.8466], ["Hf", 0.9111, 0.4465, 0.7811], ["Hf", 0.7714, 0.4643, 0.7207], ["O", 0.6838, 0.3367, 0.9595], ["O", 0.1549, 0.6037, 0.9122], ["O", 0.256, 0.8717, 0.8016], ["O", 0.8062, 0.14, 0.6434], ["Hf", 0.8473, 0.8155, 0.937], ["O", 0.572, 0.3619, 0.742], ["O", 0.7888, 0.1457, 0.9604], ["Ga", 0.5113, 0.8103, 0.8326], ["O", 0.4969, 0.2029, 0.6877], ["O", 0.5195, 0.7365, 0.6878], ["O", 0.9457, 0.0062, 0.8526], ["Hf", 0.1493, 0.5235, 0.6646], ["O", 0.4696, 0.9678, 0.6956], ["O", 0.7467, 0.034, 0.8982], ["Hf", 0.0478, 0.659, 0.9372], ["O", 0.4892, 0.4506, 0.8318], ["Hf", 0.7326, 0.0728, 0.7392], ["Ga", 0.9892, 0.1669, 0.7853], ["Ga", 0.9858, 0.711, 0.8322], ["O", 0.0065, 0.9917, 0.9591], ["O", 0.2249, 0.4236, 0.815], ["Ga", 0.4979, 0.3509, 0.6666], ["O", 0.821, 0.6494, 0.6431], ["O", 0.5987, 0.8868, 0.7501], ["N", 0.7892, 0.3616, 0.9057], ["Ga", 0.074, 0.4242, 0.8312], ["O", 0.3031, 0.9512, 0.7507], ["O", 0.713, 0.2959, 0.7948], ["Hf", 0.1672, 0.979, 0.7792], ["Hf", 0.0058, 0.8086, 0.6706], ["O", 0.1965, 0.355, 0.958], ["O", 0.2641, 0.6914, 0.6907], ["O", 0.3183, 0.1327, 0.9601], ["N", 0.4358, 0.8496, 0.9211], ["O", 0.3267, 0.6687, 0.6404], ["Hf", 0.6335, 0.9532, 0.9355], ["Ga", 0.2117, 0.2538, 0.6683], ["O", 0.9795, 0.4909, 0.6417], ["Hf", 0.3062, 0.5401, 0.7763], ["Ga", 0.7793, 0.9001, 0.8786], ["Ga", 0.0735, 0.0883, 0.7269], ["O", 0.2821, 0.1213, 0.8476], ["O", 0.1287, 0.1342, 0.7969], ["Ga", 0.5255, 0.5778, 0.9207], ["O", 0.1294, 0.7983, 0.6419], ["N", 0.6771, 0.7955, 0.8424], ["Ga", 0.1681, 0.101, 0.937], ["O", 0.0186, 0.5566, 0.8177], ["O", 0.4965, 0.1419, 0.912], ["Hf", 0.636, 0.1441, 0.6722], ["O", 0.3633, 0.5534, 0.9032], ["O", 0.5081, 0.9843, 0.6424], ["N", 0.3734, 0.7984, 0.8576], ["O", 0.1656, 0.9466, 0.6931], ["Hf", 0.434, 0.8889, 0.7719], ["O", 0.5719, 0.0988, 0.7544], ["O", 0.743, 0.1919, 0.8499], ["O", 0.179, 0.2104, 0.906], ["Hf", 0.8571, 0.0096, 0.6663], ["Ga", 0.4198, 0.8218, 0.6673], ["Hf", 0.1141, 0.0083, 0.8743], ["Ga", 0.8422, 0.3207, 0.9436], ["Hf", 0.3153, 0.9359, 0.8408], ["O", 0.8321, 0.8319, 0.6868], ["Ga", 0.3848, 0.6761, 0.7171], ["O", 0.1909, 0.9715, 0.9132], ["O", 0.9391, 0.2847, 0.8052], ["O", 0.693, 0.8383, 0.6419], ["Hf", 0.1728, 0.3839, 0.9171], ["Hf", 0.647, 0.6736, 0.6702], ["O", 0.0968, 0.4603, 0.7641], ["Ga", 0.554, 0.2409, 0.7723], ["O", 0.7806, 0.3411, 0.6882], ["O", 0.3644, 0.3883, 0.7755], ["N", 0.6034, 0.4764, 0.9055], ["O", 0.9717, 0.2903, 0.922], ["Ga", 0.7285, 0.1432, 0.8132], ["O", 0.1658, 0.3611, 0.6437], ["O", 0.0502, 0.1289, 0.6882], ["O", 0.9343, 0.9313, 0.9027], ["Ga", 0.8229, 0.4868, 0.6601], ["O", 0.524, 0.5115, 0.6425], ["O", 0.3642, 0.3624, 0.6914], ["Hf", 0.3262, 0.2911, 0.8145]]}, "definitions": "The barrier for holes is the channel's valence edge less the insulator's, and that for electrons is the insulator's conduction edge less the channel's. By our own rule, the glass's valence edge passes over one filled level for every 20 anions, which in oxides usually puts it 0.2 to 0.7 eV under the highest, and with nitrogen can put it further. Its conduction edge passes over up to as many empty levels that are spread over fewer than ten atoms.", "run_times": ["r²SCAN and HSE06 on the channel's crystal (4 atoms): 11 s on 16 vCPUs (Intel Xeon).", "melt, quench and vibrations of the glass with PET-MAD, 6 runs (112 atoms): 1,540 to 2,683 s each on 4 vCPUs (AMD EPYC, Intel Xeon).", "r²SCAN relaxation of the glass in the DFT code, 6 runs (112 atoms): 340 to 745 s each on 16 vCPUs (AMD EPYC, Intel Xeon).", "levels of the glass in the DFT code, once with HSE06 and twice with dielectric-dependent PBE0, 6 runs (112 atoms): 468 to 1,020 s each on 16 vCPUs (AMD EPYC).", "melt and quench of the insulator on the channel with PET-MAD, 10 runs (294 atoms): 734 to 3,215 s each on 16 vCPUs (AMD EPYC, Intel Xeon).", "r²SCAN relaxation of the stack in the DFT code, 10 runs (384 atoms): 381 to 881 s each on 16 vCPUs (AMD EPYC, Intel Xeon)."]}